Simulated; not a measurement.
{"formula": "LaNi2Sb2", "space_group": "P4/nmm", "property": "Bader charges", "method": {"name": "r²SCAN, with Bader's analysis of the density", "program": "our DFT code", "known_error": "In our tests on over 100 crystals, our DFT code's and VASP's mean charges of an element differed by 0.01 e in the median, and by about 0.3 e at most, in perchlorates, where our DFT code's match a calculation with all the electrons."}, "notes": ["Sites are numbered by element in the order of the structure's list, and are given only where an element's atoms differ by 0.05 e or more.", "A Bader charge is not an oxidation state: in a salt it's usually smaller, and in an alloy it also counts how the atoms share the space.", "Our own script averages the atoms' charges, and gives any maximum of the density on a bond between two like atoms of a non-metal or metalloid to those atoms.", "Electrons between the atoms, as in an electride, count as an atom's unless the density has a maximum there.", "The values leave out spin–orbit coupling."], "caution": "The crystal's structure or ground state is in some doubt; see the notes after the results.", "structure": {"origin_choice": 2, "cell": {"a": 4.499, "c": 10}, "sites": [["La", "2c", 0.25, 0.25, 0.2381], ["Ni", "2a", 0.75, 0.25, 0], ["Ni", "2c", 0.25, 0.25, 0.6207], ["Sb", "2b", 0.75, 0.25, 0.5], ["Sb", "2c", 0.25, 0.25, 0.8744]], "relaxed_in": "r²SCAN", "starting_structure": "a calculated one from the Open Quantum Materials Database"}, "values": {"mean_charges_e": {"La": 1.54, "Ni": -0.4, "Sb": -0.36}, "charges_of_unlike_sites_e": {"Ni1": -0.35, "Ni2": -0.45, "Sb1": -0.22, "Sb2": -0.51}, "mean_basin_volumes_Å3": {"La": 22.1, "Ni": 15.3, "Sb": 24.3}}, "ground_state": {"method": "r²SCAN", "program": "our DFT code", "energy_above_hull_meV_per_atom": 0, "magnetic_order": "none"}, "notes_on_the_results": {"notes": ["The remaining notes are on the crystal's structure and ground state.", "Learned potentials relaxed some other structures of this formula and put them higher, and DFT didn't calculate them, so one may still be lower."]}, "run_times": {"this_property": ["Our DFT code, r²SCAN single point with Bader charges (10 atoms, 432 k-points): 35 s on 4 vCPUs (AMD EPYC)."]}}